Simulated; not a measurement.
{"formula": "NaOH·4H2O", "space_group": "P2_12_12_1", "property": "relaxed structure and formation energy", "method": {"name": "r²SCAN+rVV10", "program": "dft", "known_error": "On molecular and organic crystals with hydrogen in our tests, none with a Hubbard U, it put 14 formation energies 0.1 eV per atom below their measured enthalpies, and made volumes 5% too small, on average. Its competing phases and elements may have used any of our builds. Put on one zero, their energies agreed within 0.13 meV per atom in nine of ten, but about one magnetic run in fifty ended in another state."}, "notes": ["A learned potential took the relaxation's first steps, and DFT finished it. No distortion of lower symmetry was looked for, except any that an order of spins or orbitals brings, so the crystal may be unstable against one.", "The hull is built from a list of measured and predicted phases of these elements, in the same method. Most of those were relaxed by a learned potential and then loosely by DFT, which in a few left the potential's cell as it was.", "The formation energy leaves out zero-point energy, which matters with so much hydrogen.", "A label such as O1 counts that element's sites, in the structure's order.", "The formation energy is relative to bcc Na, O₂ molecules and H₂ molecules.", "The gap in r²SCAN+rVV10 is typically 20 to 30% too narrow, by our tests."], "values": {"formation_energy_eV_per_atom": -1.166, "energy_above_hull_meV_per_atom": 3, "cohesive_energy_eV_per_atom": 3.59, "band_gap_eV": 5.22, "gap_is_direct": true, "least_direct_gap_eV": 5.22, "density_g_per_cm3": 1.55, "volume_Å3_per_atom": 8.02, "magnetic_order": "none", "dimensions_of_bonding": 1, "is_polar": false, "nearest_neighbours_Å": {"O–H": 0.97, "Na–O": 2.3}, "neighbours": {"Na": "6 O at 2.30 to 2.40 Å [NaO₆ octahedron, angles 82 to 104°]", "O1": "1 H at 0.97 Å", "O2": "2 H at 0.97 and 1.02 Å (107° apart)", "O3, O4 and O5": "2 H at 0.97 to 1.00 Å (104 to 111° apart) and 2 Na at 2.30 to 2.40 Å (Na–O–Na 80 to 81°)", "H1, H4, H5, H7 and H8": "1 O at 0.97 to 0.99 Å, facing 1 O at 1.78 to 2.00 Å (O–H···O 150 to 178°)", "H2, H6 and H9": "1 O at 0.99 to 1.02 Å, facing 1 O at 1.62 to 1.70 Å (O–H···O 167 to 178°)", "H3": "1 O at 0.97 Å, facing 1 O at 2.59 Å (O–H···O 149°)"}, "shortest_distances_of_other_pairs_Å": {"Na–Na": 3.04}, "lowest_mixture_of_other_formulas": [{"formula": "Na2(OH)2·7H2O", "space_group": "P2_1/c", "share_of_atoms": 0.9, "formation_energy_eV_per_atom": -1.181, "structure_is_from": "the Materials Project"}, {"formula": "H2O", "space_group": "R-3", "share_of_atoms": 0.1, "formation_energy_eV_per_atom": -1.067, "structure_is_from": "the Materials Project"}], "energy_above_that_mixture_meV_per_atom": 3}, "structure": {"cell": {"a": 6.152, "b": 6.072, "c": 12.887}, "sites": [["Na", "4a", 0.013, 0.2573, 0.2503], ["O", "4a", 0.068, 0.532, 0.5486], ["O", "4a", 0.0761, 0.5822, 0.949], ["O", "4a", 0.146, 1.0037, 0.1278], ["O", "4a", 0.154, 0.9924, 0.371], ["O", "4a", 0.2144, 0.4704, 0.742], ["H", "4a", 0.0646, 0.7418, 0.9489], ["H", "4a", 0.0656, 0.0183, 0.0606], ["H", "4a", 0.0888, 0.6895, 0.5508], ["H", "4a", 0.0731, 0.0209, 0.435], ["H", "4a", 0.1197, 0.5073, 0.7994], ["H", "4a", 0.1389, 0.492, 0.6748], ["H", "4a", 0.1952, 0.0312, 0.8942], ["H", "4a", 0.2053, 0.0284, 0.6085], ["H", "4a", 0.2181, 0.5432, 0.9851]], "relaxed_in": "r²SCAN+rVV10", "before_relaxation": {"source": "a calculated one from the Materials Project", "space_group": "P2_12_12_1", "cell": {"a": 6.356, "b": 6.383, "c": 13.042}, "sites": [["Na", "4a", 0.0079, 0.2496, 0.2491], ["O", "4a", 0.0661, 0.5145, 0.5476], ["O", "4a", 0.074, 0.5726, 0.9504], ["O", "4a", 0.1408, 0.9961, 0.1287], ["O", "4a", 0.1568, 0.9895, 0.3707], ["O", "4a", 0.2244, 0.4877, 0.7398], ["H", "4a", 0.0568, 0.7257, 0.9496], ["H", "4a", 0.0627, 0.0015, 0.061], ["H", "4a", 0.074, 0.6672, 0.5477], ["H", "4a", 0.0746, 0.0134, 0.4342], ["H", "4a", 0.1301, 0.5064, 0.7984], ["H", "4a", 0.1439, 0.4923, 0.6736], ["H", "4a", 0.1945, 0.0182, 0.8944], ["H", "4a", 0.211, 0.0206, 0.6105], ["H", "4a", 0.2161, 0.5428, 0.9853]]}}, "notes_on_the_results": {"notes": ["Through its 6 O, Na shares faces with 2 Na.", "The strongest bonds, judged by their lengths, form chains and separate H₂O and OH groups, and the shortest contact between those is O–H at 1.62 Å. Between atoms other than H it is O–O at 2.63 Å.", "Another structure of this formula, one from the Materials Project in space group C2, lies 5 meV per atom below the crystal, which counts as a tie, and its volume is about 6% larger.", "The relaxed crystal is itself among the listed phases, one from the Materials Project, and the Materials Project or the COD lists a sample in its space group.", "No moments survive from a start with parallel spins.", "The band gap is direct, at Γ."]}, "run_times": {"relaxation_and_ground_state": ["The learned potential PET-MAD, first guess at the structure, which DFT may not use (60 atoms): 22 s on 4 vCPUs (AMD EPYC).", "r²SCAN+rVV10 single point (60 atoms, 18 k-points, spin-polarised): 16 s on 16 vCPUs (AMD EPYC).", "r²SCAN+rVV10 relaxation, 2 runs (60 atoms): 20 s (72 k-points, 2 steps) and 23 s (18 k-points, 10 steps) on 16 vCPUs (AMD EPYC).", "r²SCAN+rVV10 single point with band energies, 2 runs (60 atoms, 18 k-points): 11 s (bands at 11 k-points) and 24 s (bands at 48 k-points) on 16 vCPUs (AMD EPYC).", "Together these used 27 vCPU-minutes."]}}